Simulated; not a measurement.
{"material": "amorphous Mg₀.₇Hf₀.₃O₁.₃ on monolayer WS₂", "family": "amorphous insulators on monolayer channels", "design": {"channel": "WS2", "host": "Mg", "guest": "Hf", "share": 0.3, "nitrogen": 0}, "what": "band alignment of amorphous Mg₀.₇Hf₀.₃O₁.₃ and monolayer WS₂, as the mean of 16 stacks", "method": "A stack is periodic, with one perfect trigonal prismatic sheet of 12 formula units between the two faces of a film of the insulator. The film was melted and quenched alone by the learned potential PET-MAD, with every mass set to 25 u, and four hydrogens on each face, which extra anions balance (two H₂O in an oxide). Restraints kept it within 21 Å, the anions apart, and each hydrogen on an anion near its face. That potential, with D3's dispersion, laid the sheet on the film and set the stack's height. Then r²SCAN+rVV10 relaxed its atoms for up to about eight steps at Γ, and r²SCAN at one other k-point lined up the sheet and the film's middle by the potentials at their atoms. The insulator's edges are medians over 6 cells of the glass alone, which PET-MAD quenched and r²SCAN relaxed. They are from PBE0 with 1/ε∞ of exact exchange, in one snapshot of PET-MAD's zero-point and 300 K vibrations. The sheet is cut from the 2H crystal, as r²SCAN+rVV10 relaxes that. Its edges are the free sheet's in HSE06, each moved as spin–orbit coupling moves r²SCAN's. The code is our DFT code, but for the crystal, the spin–orbit shifts and the glass's ε∞, which are VASP's. The optical permittivity is from r²SCAN in VASP.", "check_against_measurements": {"summary": "This method failed its check, against 20 barriers for holes by photoemission on MoS₂ and WS₂ of one or more layers. A change of insulator was 1.31 eV off (root mean square), where 0.5 was allowed and predicting no change gives 1.28. The values were 1.0 eV off, and the worst, one each of TiO₂ and ZnO, 2.5 eV. Three changes of channel on silica were 0.95 eV off, against 0.57. Six conduction edges by internal photoemission were from 0.4 eV too low to 1.4 eV too high. These figures are from before hydrogen was tethered to the anions in the melt. The channel's gap, which the barrier for electrons subtracts, is unchecked, as are the density, the permittivity and the bonds.", "properties": {}}, "caveats": ["The barriers rest on the dipoles of the film's faces, which the potential and the assumed amount of hydrogen set, and the standard errors leave that out. The potential feels no long-range field, and nothing keeps a film unpolarised. So a stack's barriers are for the film's middle, between faces whose own can differ by 2 eV. An insulator that is grown on a sheet may meet it quite differently, and its screening of the sheet's gap isn't included.", "A stack has a gap if r²SCAN gives it over 0.3 eV at its one k-point. The others are averaged in, and the mean is unsound if they are the majority.", "By our own rule, a cell is partly crystallised if its cations' strongest Bragg peak is over half a perfect crystal's. Glassy ones have 0.15 to 0.4 of it, and some lie between.", "The hybrid's gaps of these glasses can miss those of real films by about 2 eV either way. Silica's is 9.9 eV against a measured 8.9 (Afanas'ev and Stesmans, 2000).", "The quick quench leaves defects in some films, such as molecules of water, or silicon with under four anions."], "percent_of_stacks_with_a_gap": 100.0, "channel_gap_ev": 2.09, "values": {"electron_barrier_ev": 2.588, "hole_barrier_ev": 1.318, "insulator_gap_ev": 5.996, "density_g_cm3": 5.459, "optical_permittivity": 3.3}, "standard_errors_of_sampling": {"electron_barrier_ev": 0.095, "hole_barrier_ev": 0.102, "insulator_gap_ev": 0.057, "density_g_cm3": 0.02, "optical_permittivity": 0.01}, "standard_deviation_between_stacks_ev": 0.347, "with_the_glass_edges_from": {"r2scan": {"electron_barrier_ev": 1.973, "hole_barrier_ev": -0.009}, "hse06": {"electron_barrier_ev": 2.19, "hole_barrier_ev": 0.756}, "dielectric_dependent_pbe0_at_rest": {"electron_barrier_ev": 2.684, "hole_barrier_ev": 1.487}}, "partly_crystallised_but_counted_with_the_rest": {"stacks": "0 of 16", "cells_of_the_glass": "0 of 6"}, "estimate_for_four_sheets": {"how": "No such stack was calculated. Four free sheets' edges are placed by the potentials at their outermost sheet's atoms, in the monolayer's line-up. They are from a 6×6 k-mesh, which can widen the gap by about 0.1 eV.", "electron_barrier_ev": 2.623, "hole_barrier_ev": 1.699, "channel_gap_ev": 1.674}, "definitions": "The barrier for holes is the channel's valence edge less the insulator's, and that for electrons is the insulator's conduction edge less the channel's. By our own rule, the glass's valence edge passes over one filled level for every 20 anions, which in oxides usually puts it 0.2 to 0.7 eV under the highest, and with nitrogen can put it further. Its conduction edge passes over up to as many empty levels that are spread over fewer than ten atoms.", "run_times": ["r²SCAN and HSE06 on the channel in our DFT code, 2 runs (3 to 12 atoms): 22 to 28 s each on 16 vCPUs (AMD EPYC, Intel Xeon).", "melt, quench and vibrations of the glass with PET-MAD, 6 runs (115 atoms): 2,476 to 5,601 s each on 4 vCPUs (AMD EPYC).", "r²SCAN relaxation of the glass in our DFT code, 6 runs (115 atoms): 113 to 581 s each on 16 vCPUs (AMD EPYC, Intel Xeon).", "levels of the glass in our DFT code, once with HSE06 and twice with dielectric-dependent PBE0, 6 runs (115 atoms): 352 to 670 s each on 16 vCPUs (AMD EPYC, Intel Xeon).", "melt and quench of the film with PET-MAD, 16 runs (141 atoms): 2,370 to 2,700 s each on 4 vCPUs (AMD EPYC).", "relaxation of the sheet on the film with PET-MAD and D3, 16 runs (177 atoms): 477 to 722 s each on 4 vCPUs (AMD EPYC, Intel Xeon).", "r²SCAN+rVV10 relaxation of the stack in our DFT code, 16 runs (177 atoms): 84 to 195 s each on 16 vCPUs (AMD EPYC, Intel Xeon)."]}